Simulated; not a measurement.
{"formula": "MgPd3O6", "space_group": "Cmmm", "property": "spin–orbit splittings at the band edges", "method": {"name": "r²SCAN with spin–orbit coupling", "program": "our DFT code", "known_error": "In our tests on 11 semiconductors with no atom heavier than tellurium, r²SCAN's split-off energies were typically 5% under the measured ones (in Carrier and Wei, arXiv:cond-mat/0403409), while its gaps are usually too narrow, and its spin splittings have had only one test against measurement (Sakano et al., arXiv:1205.3005)."}, "notes": ["The bands, and so the gap, were made self-consistent with spin–orbit coupling, with no atom moved.", "The crystal has an inversion, which with time reversal keeps every level twofold, so no band's spins are split.", "Coordinates of k are in the reciprocal axes of the conventional cell."], "caution": "The crystal's structure or ground state is in some doubt; see the notes after the results.", "values": {"r²SCAN_gap_without_the_coupling_eV": 0.5, "r²SCAN_gap_with_the_coupling_eV": 0.49, "valence_top_at": "zone-boundary point k = (0, 1, 0.5)", "conduction_bottom_at": "near k = (0, 0.5, 0.5)", "valence_spin_splitting_meV": 0, "valence_spin_splitting_coefficient_α_eV_Å": 0, "conduction_spin_splitting_meV": 0, "conduction_spin_splitting_coefficient_α_eV_Å": 0}, "structure": {"cell": {"a": 7.088, "b": 9.879, "c": 3.13}, "sites": [["Mg", "2a", 0, 0, 0], ["Pd", "2b", 0.5, 0, 0], ["Pd", "4f", 0.25, 0.25, 0.5], ["O", "4j", 0, 0.1496, 0.5], ["O", "8p", 0.2104, 0.3734, 0]], "relaxed_in": "r²SCAN", "starting_structure": "a calculated one from the Open Quantum Materials Database"}, "ground_state": {"method": "r²SCAN", "program": "our DFT code", "energy_above_hull_meV_per_atom": 0, "magnetic_order": "none"}, "repeats": [{"of": "a study of the band edges with spin–orbit coupling", "report": ["VASP calculated the crystal again in r²SCAN with spin–orbit coupling, self-consistently and with no atom moved. VASP's levels were taken at the k-points of our DFT code's edges. The bands without the coupling are our DFT code's.", "Band gap with the coupling: 0.49 eV, indirect, from the zone-boundary point k = (0, 1, 0.5) to a point near k = (0, 0.5, 0.5). At the conduction edge's k-point the direct gap is only 12 meV wider. Here k is in the reciprocal axes of the conventional cell.", "Without the coupling, neither edge is a threefold level that lies clear of the other bands, so no split-off energy is given.", "The crystal has an inversion, which with time reversal keeps every level twofold, so no band's spins are split."]}], "notes_on_the_results": {"notes": ["Without the coupling, neither edge is a threefold level that lies clear of the other bands, so no split-off energy is given.", "The remaining notes are on the crystal's structure and ground state.", "In r²SCAN, a gap as narrow as this crystal's is often half the real one, or less."]}, "run_times": {"this_property": ["Our DFT code, r²SCAN+SOC single point with band energies (10 atoms, 144 k-points, with a search for the band edges over many further k-points): 13 s on 16 vCPUs (AMD EPYC)."]}}